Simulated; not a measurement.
{"formula": "TiNbZnIn", "space_group": "Pmmm", "property": "optical response and colour of a metal", "method": {"name": "r²SCAN", "program": "dft", "known_error": "In our tests on 21 metals, its reflectance near 633 nm missed the measured one by 4 percentage points in the median, but by 19 to 28 in copper, TiN and AuAl₂, and in an earlier test by 38 in VN."}, "notes": ["The spectrum is that of independent particles, without local fields or spin–orbit coupling. The free electrons' damping isn't calculated, but taken as 0.1 eV. The transitions between bands are smeared by 0.1 eV, and their lifetimes, which would smooth peaks and dips, are left out.", "A reflectance is a flat surface's at normal incidence, and the colour is that of its mirror reflection in daylight. They and ε are means over polarisations. The film is free-standing and has that mean ε, and the sunlight is AM1.5G. The sphere is far smaller than the wavelength, and a value for a range is a mean over photon energy.", "The lowest plasmon is taken as the first energy at which ε₁ rises through zero with an ε₂ under 2, or under 5 if that zero is sharp. The strongest peak of energy loss can lie far higher. Over 8 eV ε₁ often grazes zero, so the plasmon can be many eV wide, and another zero could have counted. Its energy hasn't been tested against measurement."], "structure": {"cell": {"a": 3.98, "b": 4.015, "c": 4.324}, "sites": [["Ti", "1a", 0, 0, 0], ["Nb", "1f", 0.5, 0.5, 0], ["Zn", "1g", 0, 0.5, 0.5], ["In", "1d", 0.5, 0, 0.5]], "relaxed_in": "r²SCAN", "starting_structure": "a calculated one from the Alexandria database"}, "values": {"unscreened_plasma_energy_of_free_electrons_eV": 4.21, "least_unscreened_plasma_energy_over_polarisations_eV": 3.33, "polarisation_of_plasmon_and_onset": "along b", "lowest_plasmon_eV": 14.65, "interband_onset_eV": null, "reflectance_percent": {"450 nm": 48, "550 nm": 50, "633 nm": 50, "650 nm": 51}, "permittivity_at_633_nm": {"ε1": 1.8, "ε2": 18}, "interband_ε2": {"0.5 eV": 63, "0.75 eV": 39, "1 eV": 30, "1.25 eV": 25, "1.5 eV": 21, "2 eV": 17, "3 eV": 16, "5 eV": 10}, "colour_CIELAB": {"L*": 76, "a*": -1, "b*": 2, "C*": 2}, "sunlight_absorbed_by_an_opaque_piece_percent": 44, "daylight_through_a_10_nm_film_percent": 25, "width_of_hyperbolic_range_eV": 0.0, "absorption_of_a_small_sphere_in_water_um2_per_um3": {"400 to 700 nm": 14, "700 to 1350 nm": 6.0}, "mean_interband_ε2_from_800_to_2500_nm": 33}, "ground_state": {"method": "r²SCAN", "program": "dft", "energy_above_hull_meV_per_atom": 39, "magnetic_order": "none"}, "notes_on_the_results": {"notes": ["The free electrons' plasma energy is 4.21 eV (4.6 along a, 4.6 along b and 3.3 along c). The plasmon is given for light polarised along b, where the crystal conducts best. That polarisation's ε₁ first rises through zero at 1.76 eV, but with an ε₂ of 20 that is too damped to count as a plasmon. The lowest zero that is sharp, or has little loss, is the plasmon at 14.65 eV.", "Up to 8 eV, the mean ε₂ of the transitions between bands has a local peak of 15 at 6.0 eV. For light polarised along b, the ε₂ of the transitions between bands is already over 1 at 0.3 eV, the lowest energy that is looked at, so no onset is given. A clear window, in which it stays under 1 just above the plasmon, is looked for only where the plasmon lies under 5 eV.", "At 633 nm, depending on the polarisation, it reflects 48% along a, 53% along b and 49% along c, a contrast of 4 points by the unrounded values.", "Between 0.5 and 5 eV, a small sphere of it in water absorbs with its most prominent peak at 4.36 eV, where its cross-section for each volume is 55 μm² per μm³ and ε is −0.96 + 6.0i for the polarisation that absorbs most. The sphere's plasmon needs ε₁ near −3.5 and a small ε₂.", "From 1.16 eV to 1.75 eV, ε₁ is negative for one polarisation and positive for another, and that is the widest of several such stretches. But to count as hyperbolic it has to be larger in size than ε₂ in both, and no such range is 0.05 eV wide. Within that stretch it comes nearest at 1.57 eV, where ε is −2.2 + 20i along a, −1.1 + 22i along b and 2.1 + 21i along c."]}, "run_times": {"this_property": ["r²SCAN single point with independent-particle optics (4 atoms, 864 k-points, 432-point k-mesh for the optics, 58 bands, k·p interpolation between the k-points): 52 s on 4 vCPUs (AMD EPYC)."]}}